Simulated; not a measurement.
{"step": "Al–O + H₂ → Al–H + H–O", "site": "one of the stack's own Al–O bonds", "place": "1.6 Å into the amorphous Al₂O₃ from interface 1, the Ga face, (0001), of Al₀.₂₅Ga₀.₇₅N under Al₂O₃", "stack": "Al₂O₃ on Al₀.₂₅Ga₀.₇₅N(0001)", "series": ["the reactions of one bond (at Al230–O158, one of the stack's own Al–O bonds) in a stack of Al₂O₃ on Al₀.₂₅Ga₀.₇₅N(0001), by the reagent", "the step X–Y + H₂ → X–H + H–Y (X and Y are the bond's own atoms), at the bonds of one interface in a stack of Al₂O₃ on Al₀.₂₅Ga₀.₇₅N(0001), at interface 1, the Ga face, (0001), of Al₀.₂₅Ga₀.₇₅N under Al₂O₃"], "model": "The clean cell has 285 atoms and is 11.5 × 11.5 Å in the plane. It repeats 13 Å of Al₀.₂₅Ga₀.₇₅N and 11 Å of amorphous Al₂O₃, with no vacuum. The cell is a periodic stack of 13 Å of Al₀.₂₅Ga₀.₇₅N(0001), at GaN's r²SCAN lattice in the plane, and 11 Å of amorphous Al₂O₃, of about 3.2 g/cm³. The alloy's Al atoms lie at random, while its band edges are those of an ordered crystal. The channel's two faces have 12 N–Al, 10 Ga–O, 4 Al–O, 3 N–H and 1 Ga–H bonds. The film has just enough oxygen to close every shell. The learned potentials NEP89 and PET-MAD melted the film and cooled it over about 110 ps, with restraints that kept the faces' chosen bonds, the layers and a small dipole, and hindered its crystallising. It was chosen from several such quenches for a clean gap and a weak field in the channel, in r²SCAN, as Al₂O₃ on GaN(0001), whose elements were then changed. r²SCAN made and undid 24 defects in it, to let it settle, and relaxed its atoms and its period. A real interface has many local structures, and this is only one model. The disorder of so small a cell leaves a built-in field of about 0.6 V/nm in the film, in HSE06, which shifts its levels with depth. The Al₂O₃ has partly ordered, following the crystal, with its O in five planes, so it is no true glass, though its band edges are taken as the glass's.", "method": "Plane-wave PAW DFT in our DFT code, with waves that fade out about a cutoff of 510 eV and end at 561, the one k-point (¼, ¼, ¼) and 0.01 eV of Gaussian smearing. A model of springs sketched routes for this step, with its possible partners and the sides from which they meet. A learned potential followed those, and proposed 2 routes. The meta-GGA r²SCAN took a single point at each one's top, and relaxed the ends of the lowest 1, with all atoms free in a fixed lattice. It ran a climbing-image nudged elastic band of five inner images on 1 of them. The screened hybrid HSE06 then relaxed that route's ends and band again. The values in the double range-separated hybrid HISS are single points on HSE06's structures. The values in r²SCAN+rVV10 and the GGA RPBE are single points on r²SCAN's structures. The periodic images of each stage's fitted dipole are removed by this study's own model of layered dielectrics. Every functional's start, top and end were solved with a search for lower electronic states. This is one step at one site of one model, and another mechanism can be lower. The energies have no vibrations, tunnelling or temperature.", "known_errors": "Against 10 measured activation energies of H₂'s reaction with dangling bonds and of the H's loss, with zero-point terms, HSE06 was 0.35 eV off on average (16% of their size). That missed our marks, but beat predicting no change between like cases. The others' mean misses were: HISS 0.36 eV (17%), r²SCAN 0.39 eV (18%). At the Si and Ge of a channel, its barriers counted from H₂ in the gas were on average 0.33 eV too low (21%), and its energies to free an H atom 0.48 eV too high (18%). Some of the measured barriers count from H₂ dissolved in the oxide, which could move that first error by 0.1 eV (6%) either way. Those are all in Si, SiGe, SiC or SiO₂, and no other material's, passivant's or step's energy was checked. In 162 cases drawn at random, a wider search from another seed found a top over 0.1 eV lower in r²SCAN for 11, by up to 1.05 eV (65% of its barrier). In 124 cases, VASP's r²SCAN barrier on the same structures differed by 0.01 eV on average (0.9%).", "notes": ["In r²SCAN the end lies under 0.03 eV below the top, and so is hardly a minimum."], "conventions": "The reaction energy is the end's less the start's. Each is this route's own local minimum, with the reactants or the products side by side, and their lowest form can lie well under it. Atoms keep their numbers in the clean stack, but for added ones and the site's own H, which follow those, and z runs across the layers. Each near atom is given in one periodic image, so a bond may cross the cell's edge. An IAO charge is an atom's charge in our DFT code's intrinsic atomic orbitals.", "bonds_in_HSE06": {"broken": ["O158–Al230", "H286–H287"], "formed": ["O158–H287", "Al230–H286"]}, "barrier_eV": {"HSE06": 0.34, "HISS": 0.34, "r²SCAN": 0.37, "r²SCAN+rVV10": 0.38, "RPBE": 0.49}, "reverse_barrier_eV": {"HSE06": 0.05, "HISS": 0.07, "r²SCAN": 0.01, "r²SCAN+rVV10": 0.01, "RPBE": 0.0}, "reaction_energy_eV": {"HSE06": 0.29, "HISS": 0.27, "r²SCAN": 0.37, "r²SCAN+rVV10": 0.38, "RPBE": 0.49}, "eV over the neutral site alone and H₂ in the gas": {"start": {"HSE06": 1.79, "HISS": 1.78, "r²SCAN": 1.75, "r²SCAN+rVV10": 1.64, "RPBE": 2.17}, "top": {"HSE06": 2.13, "HISS": 2.11, "r²SCAN": 2.13, "r²SCAN+rVV10": 2.03, "RPBE": 2.66}, "end": {"HSE06": 2.08, "HISS": 2.05, "r²SCAN": 2.12, "r²SCAN+rVV10": 2.02, "RPBE": 2.66}}, "agreement_of_the_functionals": {"spread_of_the_barrier": "0.15 eV, or 44% of HSE06's barrier", "all_give_the_reaction_energy_one_sign": true}, "paths": {"HSE06": {"distance_along_it_angstrom": [0.0, 0.37, 0.7, 1.12, 1.44, 1.84, 2.22], "uncorrected_energy_eV": [0.0, 0.02, 0.08, 0.18, 0.26, 0.34, 0.29], "lengths_angstrom": {"O158–Al230": [2.02, 2.09, 2.24, 2.48, 2.65, 2.75, 2.87], "O158–H287": [2.04, 1.9, 1.78, 1.64, 1.51, 1.24, 1.04], "Al230–H286": [2.03, 1.99, 1.95, 1.9, 1.84, 1.73, 1.66], "H286–H287": [0.75, 0.75, 0.76, 0.77, 0.79, 0.92, 1.13]}}, "r²SCAN": {"distance_along_it_angstrom": [0.0, 0.4, 0.81, 1.19, 1.55, 1.97, 2.17], "uncorrected_energy_eV": [0.0, 0.03, 0.11, 0.21, 0.3, 0.37, 0.37], "lengths_angstrom": {"O158–Al230": [2.01, 2.09, 2.26, 2.49, 2.67, 2.78, 2.84], "O158–H287": [2.07, 1.91, 1.76, 1.63, 1.49, 1.19, 1.09], "Al230–H286": [2.03, 1.97, 1.93, 1.88, 1.82, 1.71, 1.67], "H286–H287": [0.75, 0.75, 0.76, 0.77, 0.8, 0.95, 1.06]}}}, "hydrogen's_vibrations_in_r²SCAN": {"moving_atoms_with_all_others_held": ["H286", "H287"], "harmonic_modes_per_cm": {"start": [422, 574, 656, 1087, 1159, 4154], "top": [616, 896, 1144, 1440, 1684, 2010], "end": [903, 1084, 1219, 1650, 1665, 1754], "H₂ in the gas": [4437]}, "note": "The top's unstable mode needs atoms that are held here, so it isn't among these, and the top's zero-point term keeps a mode too many.", "zero_point_energy_to_add_eV": {"barrier": {"H": -0.016, "D": -0.012}, "top_over_H₂_in_the_gas": {"H": 0.21, "D": 0.15}, "reverse_barrier": {"H": -0.03, "D": -0.021}, "reaction_energy": {"H": 0.014, "D": 0.01}}}, "rates": {"about": "Estimates as (kT/h) exp(−barrier/kT), with any zero-point term above, and with no entropy or tunnelling. They are for atoms that already lie as at that end, so the supply of a reactant isn't in them. A barrier under 0.15 eV has none, nor has a path with no top between its ends, or an end that is held or that lies over a dip. The isotope ratio is from the harmonic partition functions of the modes above. An error of 0.1 eV is a factor of 18 at 125 °C, and of 6 at 400 °C.", "forward at 125 °C": {"log10_per_second": {"HSE06": 8.8, "HISS": 8.8, "r²SCAN": 8.4, "r²SCAN+rVV10": 8.3, "RPBE": 6.9}, "spread_in_decades": 1.9, "rate_over_that_with_D_for_every_moving_H": 1.4}, "forward at 400 °C": {"log10_per_second": {"HSE06": 10.7, "HISS": 10.7, "r²SCAN": 10.5, "r²SCAN+rVV10": 10.4, "RPBE": 9.6}, "spread_in_decades": 1.1, "rate_over_that_with_D_for_every_moving_H": 1.4}}, "electrons_in_HSE06": {"gap of Al₀.₂₅Ga₀.₇₅N, eV": 3.71, "start": {"iao_charges": {"H286": 0.12, "H287": -0.01, "O158": -0.88, "Al230": 1.28}}, "top": {"iao_charges": {"H286": -0.17, "H287": 0.22, "O158": -0.86, "Al230": 1.27}}, "end": {"iao_charges": {"H286": -0.25, "H287": 0.3, "O158": -0.81, "Al230": 1.21}, "localised orbitals over the valence edge of Al₀.₂₅Ga₀.₇₅N": [{"eV": -0.32, "spin": "both", "filling": 1.0, "largest_shares": {"H286": 0.13, "H159": 0.09, "O151": 0.07, "O152": 0.06}}]}}, "ends_in_HSE06": {"start": [{"atom": "H286", "bonds_angstrom": {"H287": 0.752}}, {"atom": "H287", "bonds_angstrom": {"H286": 0.752, "Al230": 1.918}, "bond_angles_degrees": [87.5]}, {"atom": "O158", "bonds_angstrom": {"Al228": 1.805, "Al143": 1.806, "Al230": 2.019}, "bond_angles_degrees": [108.8, 122.2, 127.5]}, {"atom": "Al230", "bonds_angstrom": {"O197": 1.784, "O225": 1.828, "H287": 1.918, "O151": 1.931, "O158": 2.019, "O212": 2.04}}], "end": [{"atom": "H286", "bonds_angstrom": {"Al230": 1.661}}, {"atom": "H287", "bonds_angstrom": {"O158": 1.044}}, {"atom": "O158", "bonds_angstrom": {"H287": 1.044, "Al228": 1.765, "Al143": 1.804}, "bond_angles_degrees": [93.7, 115.5, 143.7]}, {"atom": "Al230", "bonds_angstrom": {"H286": 1.661, "O225": 1.731, "O197": 1.782, "O151": 1.896, "O212": 2.079}}]}, "near_atoms_in_HSE06_angstrom": {"start": {"H287": [-0.98, 0.49, -0.35], "H286": [-1.24, 1.09, 0.01], "O158": [0.49, -0.86, 0.07], "Al230": [-1.02, -0.42, 1.34], "Al143": [0.43, -0.91, -1.73], "O212": [0.5, 0.7, 2.1], "Al213": [0.75, 2.22, 1.15], "Al228": [2.05, -0.81, 0.98], "O151": [-2.46, -0.91, 0.15], "N122": [0.78, 0.88, -2.33], "O152": [-0.62, 2.71, 0.14], "Ga137": [-0.49, 2.27, -1.8], "O155": [2.17, 2.02, 0.02], "N125": [-1.29, -1.44, -2.34], "Ga136": [-2.67, -0.23, -1.65], "O197": [-1.36, -1.88, 2.32], "O225": [-2.15, 0.74, 2.18], "N121": [-2.28, 1.67, -2.34], "O278": [2.13, -2.22, 2.04], "N129": [1.73, -2.08, -2.48], "O162": [3.22, -1.63, -0.11], "Al275": [-3.12, -2.36, 1.1], "Al196": [-2.08, 3.68, 0.84], "O163": [-3.64, 2.98, 0.02], "Al186": [-3.89, 0.39, 2.4]}, "top, those over 0.1 Å from the start": {"H287": [0.0, 0.0, 0.0], "H286": [-0.72, 0.57, 0.02], "O158": [0.89, -0.85, -0.15], "Al230": [-1.23, -0.21, 1.48], "Al143": [0.54, -0.93, -1.89], "O212": [0.39, 0.74, 2.17], "Al228": [2.27, -0.88, 0.92], "O197": [-1.4, -1.74, 2.35], "O225": [-2.35, 0.88, 2.24], "N129": [1.81, -2.14, -2.54], "O162": [3.44, -1.71, -0.12], "Al186": [-4.05, 0.42, 2.51]}, "end, those over 0.1 Å from the start": {"H287": [0.24, -0.16, 0.05], "H286": [-0.68, 0.49, 0.04], "O158": [0.99, -0.85, -0.18], "Al230": [-1.28, -0.18, 1.44], "Al143": [0.54, -0.93, -1.93], "O212": [0.41, 0.76, 2.19], "Al228": [2.36, -0.89, 0.93], "O151": [-2.55, -0.82, 0.18], "O197": [-1.41, -1.72, 2.33], "O225": [-2.37, 0.9, 2.24], "O278": [2.22, -2.25, 2.0], "N129": [1.82, -2.15, -2.55], "O162": [3.47, -1.74, -0.13], "Al186": [-4.06, 0.42, 2.52]}}, "run_times": ["r²SCAN relaxation in our DFT code (285 atoms): 55 s on 16 vCPUs (AMD EPYC).", "r²SCAN single point with a search for lower states in our DFT code, 4 runs (285 to 287 atoms): 111 to 192 s each on 16 vCPUs (AMD EPYC).", "sketches of the reaction's routes from a model of springs: 2 s on 2 vCPUs (AMD EPYC).", "searches for saddles and their ends with a learned potential, and not DFT (287 atoms): 34 s on one shared H100.", "r²SCAN single point in our DFT code, 2 runs (287 atoms): 43 to 59 s each on 16 vCPUs (AMD EPYC).", "r²SCAN relaxation of a reaction's end in our DFT code, 2 runs (287 atoms): 179 to 180 s each on 16 vCPUs (Intel Xeon).", "r²SCAN elastic band in our DFT code (287 atoms): 725 s on 16 vCPUs (Intel Xeon).", "HSE06 relaxation in our DFT code (285 atoms): 322 s on 16 vCPUs (AMD EPYC).", "HSE06 single point with a search for lower states in our DFT code (285 atoms): 36 s on one H200.", "HSE06 relaxation of a reaction's end in our DFT code, 2 runs (287 atoms): 279 to 1,206 s each on 16 vCPUs (AMD EPYC, Intel Xeon).", "HSE06 elastic band in our DFT code (287 atoms): 2,007 s on 32 vCPUs (AMD EPYC).", "HSE06 single point with a search for lower states in our DFT code, 3 runs (287 atoms): 1,305 to 1,544 s each on 32 vCPUs (AMD EPYC 9755).", "HISS single point with a search for lower states in our DFT code, 3 runs (287 atoms): 1,304 to 1,811 s each on 32 vCPUs (AMD EPYC 9755, Intel Xeon).", "HISS single point with a search for lower states in our DFT code (285 atoms): 59 s on one H200.", "RPBE single point with a search for lower states in our DFT code, 4 runs (285 to 287 atoms): 128 to 410 s each on 16 vCPUs (AMD EPYC, Intel Xeon).", "r²SCAN+rVV10 single point with a search for lower states in our DFT code, 4 runs (285 to 287 atoms): 123 to 198 s each on 16 vCPUs (AMD EPYC).", "r²SCAN displacements of hydrogen in our DFT code, 3 runs (287 atoms): 494 to 1,008 s each on 16 vCPUs (AMD EPYC, Intel Xeon)."]}